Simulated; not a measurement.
{"formula": "RbTl2NbO4", "space_group": "Pmn2_1", "property": "electric field gradients and quadrupole couplings", "method": {"name": "r²SCAN+rVV10", "program": "dft", "known_error": "In our tests on 74 crystals, 83 quadrupole couplings of various elements lay typically 10% from the measured ones, and within 25% four times in five, though small ones can be far off."}, "notes": ["The gradients are for atoms at rest. Vzz is the tensor's principal value of largest size. A coupling is the size of eQVzz/h, for the isotope's tabulated quadrupole moment Q (Stone, IAEA, INDC(NDS)-0833, 2021). A site's number counts its element's sites in the structure's order.", "Spin–orbit coupling is left out, which can move the gradients at and beside Tl. In our tests it moved some heavy elements' by next to nothing, and Bi's in Bi₂Se₃ by over half.", "We haven't compared a gradient at Tl with measurement, so the known error doesn't cover it.", "The remaining notes are on the crystal's structure and ground state.", "The gap in r²SCAN+rVV10 is typically 20 to 30% too narrow, by our tests."], "caution": "Some of these results are doubtful; see the notes after them.", "structure": {"cell": {"a": 8.046, "b": 7.297, "c": 5.946}, "sites": [["Rb", "2a", 0, 0.1729, 0], ["Tl", "4b", 0.2324, 0.6531, 0.0019], ["Nb", "2a", 0, 0.91, 0.4897], ["O", "2a", 0, 0.1674, 0.4933], ["O", "2a", 0, 0.8207, 0.7833], ["O", "4b", 0.1835, 0.8381, 0.3282]], "relaxed_in": "r²SCAN+rVV10", "starting_structure": "a calculated one from the Alexandria database"}, "values": {"sites": {"Rb": {"Vzz_1e21_V_per_m2": 6.66, "asymmetry": 0.41, "isotope": "87Rb", "quadrupole_coupling_size_MHz": 21.5, "highest_NQR_line_MHz": 11.1}, "Tl": {"Vzz_1e21_V_per_m2": -18.2, "asymmetry": 0.63}, "Nb": {"Vzz_1e21_V_per_m2": -5.53, "asymmetry": 0.16, "Vzz_axis": "at 61° to its shortest bond (to O)", "isotope": "93Nb", "quadrupole_coupling_size_MHz": 42.8, "highest_NQR_line_MHz": 7.11}, "O1": {"Vzz_1e21_V_per_m2": -2.34, "asymmetry": 0.76, "isotope": "17O", "quadrupole_coupling_size_MHz": 1.45, "highest_NQR_line_MHz": 0.399}, "O2": {"Vzz_1e21_V_per_m2": -1.25, "asymmetry": 0.68, "isotope": "17O", "quadrupole_coupling_size_MHz": 0.775, "highest_NQR_line_MHz": 0.216}, "O3": {"Vzz_1e21_V_per_m2": 2.03, "asymmetry": 0.86, "isotope": "17O", "quadrupole_coupling_size_MHz": 1.25, "highest_NQR_line_MHz": 0.34}}}, "ground_state": {"method": "r²SCAN+rVV10", "program": "dft", "energy_above_hull_meV_per_atom": 60, "magnetic_order": "none"}, "notes_on_the_results": {"notes": ["By Löwdin's projections, Nb's d orbitals hold 3.23 electrons, and dxy + dx²−y² − (dxz + dyz)/2 − dz² is −0.06, with z along the axis of Vzz. These counts move charge from anions to cations, so they compare only between sites with like neighbours, and to about 0.03 electron. A positive imbalance makes Vzz more positive, but uneven p orbitals, which aren't counted, often outweigh it.", "Where the asymmetry is near 1, Vzz's sign and axis say little.", "The remaining notes are on the crystal's structure and ground state.", "The crystal's relaxation moved far from the starting structure."]}, "run_times": {"this_property": ["r²SCAN+rVV10 single point with electric field gradients (16 atoms, 120 k-points): 14 s on 16 vCPUs (Intel Xeon).", "r²SCAN+rVV10 single point (16 atoms, 120 k-points): 19 s on 16 vCPUs (Intel Xeon).", "Together these used 8.8 vCPU-minutes."]}}